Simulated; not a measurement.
{"step": "Mo(CO)3* → Mo(CO)2* + CO*", "face": "Mo₅Si₃(110)", "about": "Part of a network of reactions for the thermal atomic layer deposition of Mo5Si3 on itself. The slab was cut from the crystal at rev-vdW-DF2's lattice (a = 9.661, c = 4.905 Å), and is 6.8 Å thick, with its lowest 39% of atoms held and Si outermost. In rev-vdW-DF2 it had the lowest surface energy of 18 endings of 3 low-index faces that aren't polar, each in its smallest cell, at chemical potentials midway between those of the film's equilibria with its two neighbouring solids. In rev-vdW-DF2's tests of this slab with Cl, CO and an adatom, a finer k-mesh than the energies' moved an energy of adsorption by up to 0.01 eV (0.7%), a wider cell (where the site was the same) by 0.010 eV (0.5%), and more held layers by 0.11 eV (5.8%), where the percentages are of those energies' mean size.", "method": "Plane-wave PAW DFT in our DFT code. rev-vdW-DF2 made the structures and vibrations, from starts that learned potentials proposed, and r²SCAN+rVV10, optB88-vdW and RPBE are single points on those structures. optB88-vdW is close kin to rev-vdW-DF2, so their agreement shows little, and RPBE has no dispersion, so it binds large fragments too weakly. A star marks what is adsorbed. Each fragment is alone in its cell on a clean face, where a film that grows is crowded and rough. Energies are electronic, with no zero-point energy unless they say so. The slab is Mo30Si24, with its lowest 21 atoms held, in a cell of 1.01 nm² by 25 Å, with a dipole correction. Its k-mesh is 2×2 shifted for structures and 3×3 for energies, which are extrapolated from a Gaussian smearing of 0.2 eV. Each energy had a search for lower electronic states. rev-vdW-DF2's also tested for a magnet, and the other methods have spin only where it found one. Wavenumbers are with the slab held still, so by the reduced mass the stretch of a bond to one of its atoms is too low, by up to about half where that atom is much the lighter. Reactants and products are each at their lowest found, and apart, from runs that aren't among those timed here. Atoms count as bonded within 1.22 times the sum of their covalent radii plus 0.1 Å, and hollows of different stacking aren't told apart.", "search": "The learned potential PET-MAD began 18 scans and 40 guesses with the bonds half made, and refined the lowest, which it also tried at 24 other places. Another learned potential climbed from 32 copies of the lowest tops. DFT tried 2 of the lowest paths, and a lower one may exist. Moves between sites and conformers are taken to be faster than the step. One calculator jumped between all these structures, which is the likely cause of any warning on its trajectory's energy.", "known_errors": ["Against 15 barriers of small molecules on Ru, Rh, Ir and NiAl, derived from measurements (three are those of functionals that match molecular beams, one of them RPBE), the mean absolute error was 0.41 eV (46% of the mean size) in rev-vdW-DF2, 0.50 (55%) in r²SCAN+rVV10, 0.35 (39%) in optB88-vdW and 0.16 (18%) in RPBE. On average rev-vdW-DF2 put the 7 from the gas 0.56 eV (77%) too low, the 5 splittings on the surface 0.29 eV (31%) too low and the 3 recombinations 0.28 eV (22%) too high. In rev-vdW-DF2, 29 differences between them of over 0.2 eV (0.87 on average) were 58% off, and 86% had the right sign. So rev-vdW-DF2 missed our pass mark (0.2 eV and 25%, with differences under 50% off and 85% right in sign). RPBE met it. Trends between faces are barely tested. No measured case had a halogen, a precursor or a large ligand, or was on Mo or a silicide.", "In all 26 whole reactions that were checked against tabulated enthalpies (of metal halides, carbonyls and RuO₄), all four methods put the way from the gaseous precursor to the film too far uphill, by a mean 1.6 to 1.9 eV a molecule (47% to 57% of the mean size). Their spread doesn't show this error, and how it's shared among the steps is unknown.", "A random 162 steps were searched again on PET-MAD alone, about three times as hard and from another seed. In rev-vdW-DF2 its top was over 0.1 eV lower (about 14% of a typical barrier) in 24, and that much higher in 11. Only 10 of the lower ones were converged saddles that lead to the products, and those were at most 0.5 eV lower.", "As a test of the program alone, VASP made r²SCAN+rVV10 single points on the same structures for 1099 steps of smaller fragments without spin. Its barriers differed from our DFT code's by a mean 0.004 eV (0.6% of their mean size), and by at most 0.03."], "outcome": "The top is a saddle that was converged on DFT's forces, with a negative curvature along its mode. DFT relaxations from its two sides gave the structures before and after it. Those could stop at 0.05 eV/Å, so either may be a shelf and no true minimum.", "top_above_the_reactants_eV": {"r²SCAN+rVV10": 1.75, "optB88-vdW": 1.59, "RPBE": 1.43}, "reaction_energy_eV": {"rev-vdW-DF2": -0.09, "r²SCAN+rVV10": -0.11, "optB88-vdW": -0.09, "RPBE": -0.07, "range": "0.04 eV, of values near zero (0.02 eV without RPBE)", "signs": "agree"}, "rates": {"about": "By transition-state theory, at kT/h over the highest in free energy of the top and the two sides, with no tunnelling, diffusion or count of equivalent paths. Where two fragments meet, a constant is per site, and is to be multiplied by both coverages. The adsorbate's atoms vibrate harmonically on a rigid slab, with imaginary modes and those under 50 cm⁻¹ raised to that, which understates the entropy of what is loosely bound.", "°C": [200, 300, 400], "forward": {"rev-vdW-DF2_zero_point_change_to_the_top_eV": 0.0, "rev-vdW-DF2_prefactor_over_the_top_at_300_°C_per_s": "1.8e+13", "log10_rate_constant_per_s": {"rev-vdW-DF2": [-4.5, -1.4, 0.8], "r²SCAN+rVV10": [-5.4, -2.1, 0.2], "optB88-vdW": [-3.7, -0.7, 1.4], "RPBE": [-2.0, 0.7, 2.6], "range": [3.4, 2.8, 2.4], "range_without_RPBE": [1.7, 1.4, 1.2]}}, "backward": {"rev-vdW-DF2_zero_point_change_to_the_top_eV": 0.01, "rev-vdW-DF2_prefactor_over_the_top_at_300_°C_per_s": "2.1e+13", "log10_rate_constant_per_s": {"rev-vdW-DF2": [-5.5, -2.2, 0.2], "r²SCAN+rVV10": [-6.6, -3.1, -0.6], "optB88-vdW": [-4.7, -1.5, 0.7], "RPBE": [-2.8, 0.1, 2.1], "range": [3.8, 3.2, 2.7], "range_without_RPBE": [1.9, 1.6, 1.3]}}}, "in_rev-vdW-DF2": {"apart": {"Mo(CO)3*": "Mo to 3 Mo and 3 Si; C to 2 Mo", "Mo(CO)2*": "Mo to 3 Mo and 3 Si; C to 2 Mo", "CO*": "C to 1 Mo"}, "along_the_path": {"before": {"eV_against_the_top_on_the_structures_mesh": -1.6, "parting_Mo1–C4_Å": 2.43, "bonded": "Mo to 3 Mo and 3 Si; C to 2 Mo"}, "top": {"eV_against_the_top_on_the_structures_mesh": 0.0, "parting_Mo1–C4_Å": 4.96, "bonded": "Mo to 3 Mo and 3 Si; C to 1 Si"}, "after": {"eV_against_the_top_on_the_structures_mesh": 0.0, "parting_Mo1–C4_Å": 5.22, "bonded": "Mo to 3 Mo and 3 Si; C to 1 Si"}}, "at_the_top": {"bonds_to_the_slab_Å": {"Mo1–Si(s)": [2.43, 2.45, 2.46], "Mo1–Mo(s)": [3.07, 3.14, 3.15], "C4–Si(s)": [1.89]}, "own_bonds_Å": {"Mo1–C2": 2.02, "C2–O3": 1.16, "C4–O5": 1.15, "Mo1–C6": 2.02, "C6–O7": 1.16}, "bader_charge_e": -0.55, "bader_charges_e": {"Mo1": 0.6, "C2": 0.78, "O3": -1.1, "C4": 0.56, "O5": -1.05, "C6": 0.78, "O7": -1.1}, "work_function_eV": {"clean": 4.92, "with_it": 5.37}, "d_band_centre_of_the_bonded_atoms_when_clean_eV": -0.35, "largest_move_of_a_slab_atom_Å": 0.1, "wavenumbers_cm-1": "18 40 52 55 69 84 129 158 201 277 289 325 361 384 394 430 444 492 1925 1942 1974", "structure_Å": "Mo1 0.00 0.00 0.89; C2 -1.03 0.93 2.36; O3 -1.59 1.49 3.20; C4 -4.49 2.09 1.01; O5 -4.45 2.01 2.16; C6 1.03 -1.01 2.31; O7 1.64 -1.55 3.12; Mo(s) 0.64 0.70 -2.02; Si(s) -1.05 -1.13 -0.98; Mo(s) -1.95 1.55 -1.02; Mo(s) 1.70 -1.82 -1.03; Si(s) 2.23 0.61 0.09; Si(s) 0.42 2.28 0.09; Si(s) -4.67 2.28 -0.85"}}, "doubts": ["Some of these results are doubtful; see the notes after them."], "notes_on_the_results": {"doubts": ["On a rigid slab the saddle has no imaginary mode, so its lowest one is left out of the rates."]}, "run_times": ["a search for a fragment's poses with the learned potential PET-MAD (61 atoms): 684 s on 16 vCPUs (AMD EPYC).", "a search for a step's saddles with the learned potential PET-MAD (61 atoms): 985 s on 16 vCPUs (AMD EPYC).", "rev-vdW-DF2 search for a saddle and its ends in our DFT code, with the learned potential PET-MAD choosing the steps, 2 runs (61 atoms): 121 to 4,245 s each on 16 vCPUs (AMD EPYC, Intel Xeon).", "rev-vdW-DF2 relaxation of a slab in our DFT code (54 atoms): 20 s on 16 vCPUs (AMD EPYC).", "rev-vdW-DF2 single point on a slab in our DFT code, with a search for lower electronic states, 3 runs (54 to 61 atoms): 17 to 223 s each on 16 vCPUs (AMD EPYC, Intel Xeon).", "r²SCAN+rVV10 single point on a slab in our DFT code, with a search for lower electronic states, 2 runs (54 to 61 atoms): 51 to 102 s each on 16 vCPUs (AMD EPYC).", "optB88-vdW single point on a slab in our DFT code, with a search for lower electronic states, 2 runs (54 to 61 atoms): 41 to 44 s each on 16 vCPUs (AMD EPYC, Intel Xeon).", "RPBE single point on a slab in our DFT code, with a search for lower electronic states, 2 runs (54 to 61 atoms): 28 to 41 s each on 16 vCPUs (AMD EPYC, Intel Xeon).", "searches for saddles and their ends with a learned potential, and not DFT (61 atoms): 30 s on one shared H100.", "rev-vdW-DF2 force constants of an adsorbate by finite differences in our DFT code, 2 runs (61 atoms): 342 to 358 s each on 16 vCPUs (AMD EPYC, Intel Xeon)."]}